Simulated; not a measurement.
{"formula": "K3AuSe13", "space_group": "P2/c", "property": "electric field gradients and quadrupole couplings", "method": {"name": "r²SCAN+rVV10", "program": "dft", "known_error": "These runs use's own PAW data, which differ from the ground state's."}, "notes": ["The gradients are for atoms at rest. Vzz is the tensor's principal value of largest size. A coupling is the size of eQVzz/h, for the isotope's tabulated quadrupole moment Q (Stone, IAEA, INDC(NDS)-0833, 2021). A site's number counts its element's sites in the structure's order.", "Spin–orbit coupling is left out, which can move the gradients at and beside Au. In our tests it moved some heavy elements' by next to nothing, and Bi's in Bi₂Se₃ by over half."], "caution": "Some of these results are doubtful; see the notes after them.", "structure": {"cell": {"a": 14.869, "b": 4.859, "c": 13.544, "beta": 94.07}, "sites": [["K", "2e", 0, 0.3277, 0.25], ["K", "4g", 0.2778, 0.299, 0.1615], ["Au", "2b", 0.5, 0.5, 0], ["Se", "2f", 0.5, 0.9052, 0.25], ["Se", "4g", 0.0684, 0.1737, 0.5834], ["Se", "4g", 0.1447, 0.422, 0.4638], ["Se", "4g", 0.1517, 0.1959, 0.7377], ["Se", "4g", 0.2648, 0.1307, 0.4198], ["Se", "4g", 0.3786, 0.1881, 0.5489], ["Se", "4g", 0.4113, 0.3889, 0.8411]], "relaxed_in": "r²SCAN+rVV10", "starting_structure": "a measured one from the Crystallography Open Database"}, "values": {"sites": {"K1": {"Vzz_1e21_V_per_m2": 1.76, "asymmetry": 0.12, "isotope": "39K", "quadrupole_coupling_size_MHz": 2.56, "highest_NQR_line_MHz": 1.28}, "K2": {"Vzz_1e21_V_per_m2": -1.3, "asymmetry": 0.93, "isotope": "39K", "quadrupole_coupling_size_MHz": 1.9, "highest_NQR_line_MHz": 1.08}, "Au": {"Vzz_1e21_V_per_m2": 15.7, "asymmetry": 0.12, "Vzz_axis": "at 88° to its shortest bond (to Se)", "isotope": "197Au", "quadrupole_coupling_size_MHz": 208, "highest_NQR_line_MHz": 104}, "Se1": {"Vzz_1e21_V_per_m2": -46.8, "asymmetry": 0.49}, "Se2": {"Vzz_1e21_V_per_m2": -56.6, "asymmetry": 0.43}, "Se3": {"Vzz_1e21_V_per_m2": -58.5, "asymmetry": 0.34}, "Se4": {"Vzz_1e21_V_per_m2": 61.6, "asymmetry": 0.13}, "Se5": {"Vzz_1e21_V_per_m2": -53.3, "asymmetry": 0.4}, "Se6": {"Vzz_1e21_V_per_m2": -50.0, "asymmetry": 0.86}, "Se7": {"Vzz_1e21_V_per_m2": -48.3, "asymmetry": 0.85}}}, "ground_state": {"method": "r²SCAN+rVV10", "program": "dft", "energy_above_hull_meV_per_atom": 0, "magnetic_order": "none"}, "notes_on_the_results": {"notes": ["Among the atoms of Au, Vzz lies along 2 different directions.", "By Löwdin's projections in the DFT code, Au's d orbitals hold 9.49 electrons, and dxy + dx²−y² − (dxz + dyz)/2 − dz² is −0.38, with z along the axis of Vzz. These counts move charge from anions to cations, so they compare only between sites with like neighbours, and to about 0.03 electron. A positive imbalance makes Vzz more positive, but uneven p orbitals, which aren't counted, often outweigh it.", "The gradient at Au is less sure than the known error says. Those of linear gold(I) were 11 to 38% too small, and those of square-planar gold(III) up to 1.9 mm/s off, most of all where the measured one is near zero.", "Where the asymmetry is near 1, Vzz's sign and axis say little.", "The remaining notes are on the crystal's structure and ground state.", "At its size, the gap in r²SCAN+rVV10 is typically 20 to 40% too narrow, by our tests, and can be under half the real one."]}, "run_times": {"this_property": ["r²SCAN+rVV10 single point with electric field gradients (34 atoms, 48 k-points): 25 s on 16 vCPUs (Intel Xeon).", "r²SCAN+rVV10 single point (34 atoms, 48 k-points): 52 s on 16 vCPUs (AMD EPYC).", "Together these used 21 vCPU-minutes."]}}